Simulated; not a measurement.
{"formula": "BaZrSe3", "space_group": "P6_3/mmc", "property": "orbital make-up of the electronic states", "method": {"name": "r²SCAN+rVV10, with Löwdin's projections of the states", "program": "our DFT code", "known_error": "In our tests on 61 crystals, our DFT code and VASP agreed within 0.05 eV on a centre and 1 point on a share nine times in ten, but another choice of orbitals often changes a share by 10 to 60% of itself, and typically moves a centre by 0.1 eV, or by 0.3 for an early metal's d and 0.7 for a metal's p."}, "notes": ["Our DFT code projects the states on free atoms' orbitals, made orthogonal by Löwdin's method, and our own script averages over energy, so counts and shares are approximate.", "A shell's centre is the mean energy of the middle 80% of its filled states, over all its element's atoms, and its marks are the means around their 10% and 90% points. Its count includes its share of the bonds, so a formally empty shell has one too.", "Energies are from the Fermi level, and states are counted down to −17 eV. A shell may have gaps between its marks, so its centre is a mean and needn't be a level. Weight in a distant band can pull a mark far out, and the centre too.", "Densities of states are of both spins, and are converged to about 5%, except beside narrow peaks and in dips. Those at the Fermi level are averaged over about 0.1 eV, so beside a steep edge they take in its tail.", "The rest of the states lies in shells that aren't named, such as most elements' outer s, or in no orbital, as between the atoms. Most metals' empty p shells aren't projected on, so their neighbours' counts and shares take in part of that weight.", "The empty d shell of Ba is projected on for the shares, and not for the counts.", "The d shell of Ba is wide enough to take in part of the neighbours' states, so its weight at the Fermi level can be too high.", "These states are calculated without spin–orbit coupling, which would split Ba 5p and Se 4p.", "The remaining notes are on the crystal's structure and ground state.", "A real form can lie above another if it is made at high pressure or temperature. DFT can also misrank two forms, as r²SCAN puts rutile above anatase, and hcp Co above bcc."], "caution": "The crystal's structure or ground state is in some doubt; see the notes after the results.", "values": {"filled_shells": {"Ba 5p": {"electrons_per_atom": 6.0, "centre_eV": -13.57, "lower_mark_eV": -13.8, "upper_mark_eV": -12.9}, "Zr 4d": {"electrons_per_atom": 2.8, "centre_eV": null, "lower_mark_eV": null, "upper_mark_eV": -1.5}, "Se 4p": {"electrons_per_atom": 4.8, "centre_eV": -2.44, "lower_mark_eV": -4.0, "upper_mark_eV": -0.7}}, "states_at_the_fermi_level_per_eV_per_atom": 0.042, "mean_states_per_eV_per_atom_in_ranges_from_the_fermi_level": {"−1.5 to 0 eV": 0.54, "−0.3 to 0 eV": 0.17, "0 to 0.3 eV": 0.055, "0 to 1.5 eV": 0.11}, "shares_at_the_fermi_level_percent": {"Se 4p": 81, "Zr 4d": 14, "Ba 5d": 2, "the rest": 3}, "states_at_the_fermi_level_per_eV_per_atom_of_its_element": {"Ba 5d": 0.003, "Zr 4d": 0.03, "Se 4p": 0.057}}, "structure": {"cell": {"a": 7.162, "c": 6.387}, "sites": [["Ba", "2c", "1/3", "2/3", 0.25], ["Zr", "2a", 0, 0, 0], ["Se", "6h", 0.8268, 0.6536, 0.25]], "relaxed_in": "r²SCAN+rVV10", "starting_structure": "a calculated one from the Materials Project"}, "ground_state": {"method": "r²SCAN+rVV10", "program": "our DFT code", "energy_above_hull_meV_per_atom": 76, "magnetic_order": "none"}, "notes_on_the_results": {"notes": ["Part of Zr 4d lies far down, among the s bands, which pull its lower mark down to −9.4 eV, and can pull its centre too, which comes out at −3.28 eV, so neither is given as a value.", "Within 1.5 eV of the Fermi level the density of states, per eV and atom and averaged over about 0.1 eV, is highest (0.83) at the lower end of that range. Within 1.5 eV of the Fermi level it is lowest (0.030) at +0.05 eV.", "The remaining notes are on the crystal's structure and ground state.", "The crystal lies 76 meV per atom above another structure of this formula, one from the Materials Project in space group Pnma.", "The ground state's bands, in r²SCAN+rVV10, touch or overlap only slightly, and that functional can close a real gap."]}, "run_times": {"this_property": ["Our DFT code, r²SCAN+rVV10 single point with density of states, 2 runs (10 atoms, 6×6×6 k-mesh, 11×11×11 k-mesh for the density of states): 14 to 17 s each on 16 vCPUs (AMD EPYC).", "Of these, the runs added for the analysis of the shells (methods run: r²SCAN+rVV10) used 3.7 vCPU-minutes.", "Of these, the runs added for the analysis of the Fermi level (methods run: r²SCAN+rVV10) used 4.5 vCPU-minutes.", "A calculation may also rest on runs that weren't added for it."]}}